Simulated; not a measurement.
{"formula": "U2Co3BeSi4", "space_group": "P-4m2", "property": "relaxed structure and formation energy", "method": {"name": "r²SCAN", "program": "dft", "known_error": "On compounds of Pa to Cm in our tests, with or without rVV10, it missed over 50 measured formation enthalpies by 0.07 to 0.08 eV per atom and 147 volumes by 2.2% on average. Its competing phases and elements may have used any of our builds. Put on one zero, their energies agreed within 0.13 meV per atom in nine of ten, but about one magnetic run in fifty ended in another state."}, "notes": ["A learned potential took the relaxation's first steps, and DFT finished it. No distortion of lower symmetry was looked for, except any that an order of spins or orbitals brings, so the crystal may be unstable against one.", "The values with spin–orbit coupling rest on a further run, with no atom moved and the spins started along c. All the others leave it out. With Pa to Cm we haven't tested the coupling's effect on the formation energy against measurement, and it can differ much between functionals and between programs.", "The hull is built from a list of measured and predicted phases of these elements, in the same method. Most of those were relaxed by a learned potential and then loosely by DFT, which in a few left the potential's cell as it was.", "In our tests the cohesive energies of 22 transition metals missed by 0.4 eV per atom on average, and a compound carries its elements' errors in proportion.", "In our tests the cohesive energies of Th to Cm missed by up to 1 eV per atom.", "The states at the Fermi level are averaged over about 0.1 eV.", "A label such as Co1 counts that element's sites, in the structure's order.", "Our list of phases has no other structure of this formula, so none was compared.", "r²SCAN puts the magnetic metals Cr, Fe and Co too low in energy beside many of their compounds, so one that has been made can seem unstable, most of all where that element is among its competing phases. In our tests, the formation energies of CoSb, Co₂P, Zr₂Co, HfCo₂, FeGe, FeSi and Cr₃Si lay about 0.1 to 0.2 eV per atom above measured ones, but those of Pt's alloys with Cr or Fe (CrPt₃, FePt, FePt₃ and Fe₃Pt) lay about as far below.", "A partly filled 5f shell has several states in r²SCAN, and a calculation can end in one that is up to 0.1 eV per atom above the lowest, with another gap and another ranking of the magnetic orders. In our tests, r²SCAN's volumes for metals with moments on uranium ran from 4% too small to 7% too large.", "The moments on uranium are the spins alone, without the orbital moment, which opposes the spin and is usually as large or larger. The real moments on uranium, and their order, may be quite different, and in many such metals they vanish.", "Uranium has no stable isotope, so this crystal is radioactive.", "DFT can miss strong correlation in the 5f bands of uranium, so the real states at the Fermi level may be quite different.", "r²SCAN can give a metal moments that are too large, or that the real one lacks, and can choose the wrong order."], "caution": "Some of these results are doubtful; see the notes after them.", "structure": {"cell": {"a": 3.904, "c": 9.427}, "sites": [["U", "2g", 0, 0.5, 0.2492], ["Co", "1a", 0, 0, 0], ["Co", "2g", 0, 0.5, 0.6285], ["Be", "1b", 0.5, 0.5, 0], ["Si", "1c", 0.5, 0.5, 0.5], ["Si", "1d", 0, 0, 0.5], ["Si", "2g", 0, 0.5, 0.8689]], "relaxed_in": "r²SCAN", "before_relaxation": {"source": "a calculated one from the Alexandria database", "space_group": "P-4m2", "cell": {"a": 3.89, "c": 9.412}, "sites": [["U", "2g", 0, 0.5, 0.248], ["Co", "1a", 0, 0, 0], ["Co", "2g", 0, 0.5, 0.6316], ["Be", "1b", 0.5, 0.5, 0], ["Si", "1c", 0.5, 0.5, 0.5], ["Si", "1d", 0, 0, 0.5], ["Si", "2g", 0, 0.5, 0.8705]]}}, "values": {"formation_energy_eV_per_atom": -0.491, "energy_above_hull_meV_per_atom": 56, "cohesive_energy_eV_per_atom": 5.25, "band_gap_eV": 0.0, "states_at_fermi_level_per_eV_per_atom": 0.59, "unenhanced_sommerfeld_coefficient_mJ_per_K2_per_mol_of_atoms": 1.4, "density_g_per_cm3": 8.95, "volume_Å3_per_atom": 14.37, "magnetic_order": "antiferromagnetic", "kind_of_order_is_decided_in_this_method": true, "net_moment_μB_per_formula_unit": 0.0, "formation_energy_with_spin_orbit_eV_per_atom": -0.513, "band_gap_with_spin_orbit_eV": 0.0, "states_at_fermi_level_with_spin_orbit_per_eV_per_atom": 0.71, "dimensions_of_bonding": 3, "is_polar": false, "nearest_neighbours_Å": {"Co–Si": 2.27, "Be–Si": 2.31, "U–Si": 2.98}, "neighbours": {"U": "8 Si (4 at 2.98 and 4 at 3.07 Å), 6 Co (4 at 2.99 and 2 at 3.05 Å) and 2 Be at 3.05 Å [1 more Si at 3.58 Å]", "Co1": "4 Si at 2.31 Å, 4 Be at 2.76 Å and 4 U at 3.05 Å", "Co2": "5 Si (1 at 2.27 and 4 at 2.30 Å) and 4 U at 2.99 Å", "Be": "4 Si at 2.31 Å, 4 Co at 2.76 Å and 4 U at 3.05 Å", "Si1 and Si2": "4 Co at 2.30 Å, 4 Si at 2.76 Å and 4 U at 3.07 Å", "Si3": "3 Co (1 at 2.27 and 2 at 2.31 Å), 2 Be at 2.31 Å and 4 U at 2.98 Å"}, "shortest_distances_of_other_pairs_Å": {"Co–Co": 3.67, "U–U": 3.9, "Be–Be": 3.9}, "lowest_mixture_of_other_formulas": [{"formula": "UCoSi2", "space_group": "Cmcm", "share_of_atoms": 0.453, "formation_energy_eV_per_atom": -0.577, "structure_is_by_analogy": true}, {"formula": "UCo2Si2", "space_group": "I4/mmm", "share_of_atoms": 0.4, "formation_energy_eV_per_atom": -0.619, "structure_is_from": "the Materials Project"}, {"formula": "UBe13", "space_group": "Fm-3c", "share_of_atoms": 0.093, "formation_energy_eV_per_atom": -0.122, "structure_is_from": "the Materials Project"}, {"formula": "Co2BeSi", "space_group": "Fm-3m", "share_of_atoms": 0.053, "formation_energy_eV_per_atom": -0.494, "structure_is_from": "the Materials Project"}], "energy_above_that_mixture_meV_per_atom": 56}, "notes_on_the_results": {"notes": ["The formation energy is relative to α-U, ferromagnetic fcc Co (lower in r²SCAN than its usual form), hcp Be and diamond Si.", "In its magnetic order, a distortion strains the crystal by up to 0.5% and shifts atoms by up to 0.04 Å, which is averaged out in the structure that is given."]}, "run_times": {"relaxation_and_ground_state": ["The learned potential PET-OMat, first guess at the structure, which DFT may not use (10 atoms): 7 s on 4 vCPUs (AMD EPYC).", "r²SCAN single point, 2 runs (10 atoms, spin-polarised): 26 s (72 k-points) and 79 s (256 k-points, light settings) on 4 vCPUs (AMD EPYC).", "r²SCAN single point, 3 runs (20 atoms, 128 k-points, spin-polarised, light settings): 38 to 61 s each on 16 vCPUs, summing to 2.4 min.", "r²SCAN relaxation, 2 runs (spin-polarised): 3.0 min (10 atoms, 256 k-points, 7 steps) and 14 min (20 atoms, 128 k-points, 9 steps) on 16 vCPUs (Intel Xeon).", "r²SCAN single point, 4 runs (10 atoms): from 6 s (256 k-points, light settings) to 25 s (600 k-points, spin-polarised) on 4 vCPUs (AMD EPYC), summing to 53 s.", "r²SCAN single point, 6 runs (spin-polarised): from 8 s (20 atoms, 128 k-points, light settings) to 1.7 min (20 atoms, 400 k-points) on 16 vCPUs, summing to 3.7 min.", "r²SCAN single point with band energies (20 atoms, 400 k-points, bands at 251 k-points, spin-polarised): 72 s on 16 vCPUs (AMD EPYC).", "r²SCAN single point with density of states (20 atoms, 70 k-points, 560-point k-mesh for the density of states, spin-polarised): 35 s on 16 vCPUs (AMD EPYC).", "r²SCAN+SOC single point with density of states (20 atoms, 70 k-points, 560-point k-mesh for the density of states): 3.5 min on 16 vCPUs (Intel Xeon).", "Together these used 7.7 vCPU-hours."]}}